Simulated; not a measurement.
{"formula": "SrCa3S4", "space_group": "P4/mmm", "property": "spin–orbit splittings at the band edges", "method": {"name": "r²SCAN with spin–orbit coupling", "program": "dft", "known_error": "In our tests on 11 semiconductors with no atom heavier than tellurium, r²SCAN's split-off energies were typically 5% under the measured ones (in Carrier and Wei, arXiv:cond-mat/0403409), while its gaps are usually too narrow, and its spin splittings have had only one test against measurement (Sakano et al., arXiv:1205.3005)."}, "notes": ["The bands, and so the gap, were made self-consistent with spin–orbit coupling, with no atom moved.", "The crystal has an inversion, which with time reversal keeps every level twofold, so no band's spins are split.", "The remaining notes are on the crystal's structure and ground state.", "The gap in r²SCAN is typically 20 to 30% too narrow, by our tests."], "caution": "The crystal's structure or ground state is in some doubt; see the notes after the results.", "structure": {"cell": {"a": 4.1, "c": 11.565}, "sites": [["Sr", "1a", 0, 0, 0], ["Ca", "1b", 0, 0, 0.5], ["Ca", "2h", 0.5, 0.5, 0.2545], ["S", "1c", 0.5, 0.5, 0], ["S", "1d", 0.5, 0.5, 0.5], ["S", "2g", 0, 0, 0.2566]], "relaxed_in": "r²SCAN", "starting_structure": "a calculated one from the Open Quantum Materials Database"}, "values": {"r²SCAN_gap_without_the_coupling_eV": 2.83, "r²SCAN_gap_with_the_coupling_eV": 2.8, "valence_top_at": "Γ", "conduction_bottom_at": "Γ", "valence_split_off_energy_eV": 0.096, "valence_spin_splitting_meV": 0, "valence_spin_splitting_coefficient_α_eV_Å": 0, "conduction_spin_splitting_meV": 0, "conduction_spin_splitting_coefficient_α_eV_Å": 0}, "ground_state": {"method": "r²SCAN", "program": "dft", "energy_above_hull_meV_per_atom": 21, "magnetic_order": "none"}, "notes_on_the_results": {"notes": ["Without the coupling, the valence edge at Γ has three levels within 15 meV. With it, the second pair of levels there lies 11 meV lower than the first, and the third 103 meV lower. That fits one threefold level which the crystal field has split, with a split-off energy of 96 meV, though the levels' orbitals weren't examined.", "Without the coupling, the conduction edge isn't a threefold level that lies clear of the other bands, so it gets no split-off energy.", "The remaining notes are on the crystal's structure and ground state.", "Another structure of this formula, one from Alexandria in space group Cmmm, lies 6 meV per atom below the crystal."]}, "run_times": {"this_property": ["r²SCAN+SOC single point with band energies (8 atoms, 50 k-points, with a search for the band edges over many further k-points): 10 s on 16 vCPUs (AMD EPYC)."]}}